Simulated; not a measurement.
{"formula": "K2CoV2O7", "space_group": "P-42_1m", "property": "refractive index and optical absorption", "method": {"name": "r²SCAN+U by independent particles, moved to HSE06's gap, without excitons, local fields, phonons or spin–orbit coupling", "program": "dft", "known_error": "We have no test on magnets, and in our tests on 54 other crystals with direct gaps over 1.2 eV, it missed the refractive index measured below the gap by 3% on average."}, "notes": ["In a magnet one shift for all transitions is crude, and those within an ion's own shell, which colour many such crystals, are missing.", "The onsets share the error of HSE06's gap. In our tests on 44 magnetic insulators of 3d metals, HSE06 missed the measured gap, mostly an edge of absorption, by 0.7 eV on average, and was usually too wide.", "Coordinates of k are in the reciprocal axes of the conventional cell.", "The remaining notes are on the crystal's structure and ground state.", "In our tests on oxides, the gap in r²SCAN with a U missed measured ones by 0.5 eV on average, and was about as often too wide as too narrow.", "r²SCAN+U can choose the wrong magnetic order, or give one to a crystal that really has none."], "caution": "The crystal's structure or ground state is in some doubt; see the notes after the results.", "structure": {"cell": {"a": 8.454, "c": 5.577}, "sites": [["K", "4e", 0.1606, 0.6606, 0.4907], ["Co", "2a", 0, 0, 0], ["V", "4e", 0.3576, 0.8576, 0.0513], ["O", "2c", 0, 0.5, 0.8432], ["O", "4e", 0.3545, 0.8545, 0.756], ["O", "8f", 0.089, 0.1796, 0.8276]], "relaxed_in": "r²SCAN+U (U = 2.3 eV on Co and 1 eV on V)", "starting_structure": "a calculated one from the Materials Project"}, "values": {"refractive_index_at_long_wavelengths": 1.85, "electronic_permittivity": 3.41, "refractive_index_at_589_nm": 1.91, "refractive_index_at_589_nm_by_polarisation": {"across c": 1.92, "along c": 1.88}, "birefringence_at_long_wavelengths": 0.014, "birefringence_at_589_nm": 0.038, "abbe_number": 18, "onset_of_direct_absorption_at_1_per_μm_eV": 3.66, "onset_above_band_gap_eV": 0.04, "onset_of_direct_absorption_at_10_per_μm_eV": 3.67, "direct_absorption_at_589_nm_per_μm": 0, "efficiency_of_an_ideal_solar_cell_0.5_μm_thick_by_direct_absorption_percent": 0.7}, "ground_state": {"method": "r²SCAN+U", "program": "dft", "energy_above_hull_meV_per_atom": 0, "magnetic_order": "ferromagnetic", "kind_of_order_is_decided_in_this_method": false}, "notes_on_the_results": {"notes": ["Every transition is moved up by 0.88 eV, which makes the least direct gap 3.66 eV, as in HSE06. The band gap in HSE06 is 3.62 eV, and without phonons nothing is absorbed between the two.", "The transition across r²SCAN+U's least direct gap, at a point near k = (0.25, 0.25, 0.5), is weak: its Kane energy 2|p|²/m is 0.20 eV, as a mean over polarisations (0.29 across c and 0.00 along c). The first transition at that point whose mean Kane energy is 1 eV or more lies 1.46 eV higher. But absorption is strong just above that gap, so the transition across the least direct gap doesn't describe the edge.", "Some polarisation reaches 1 per μm at 3.66 eV, and at 4.63 eV all of them do, a spread of 0.97 eV. By axis, it is first reached at 3.66 eV across c and 4.63 eV along c.", "Up to 11 eV, the mean ε₂, smoothed, has peaks of 1.2 at 3.8 eV, 4.2 at 6.0 eV, 3.3 at 6.7 eV and 3.9 at 9.0 eV.", "The remaining notes are on the crystal's structure and ground state.", "The magnetic order is undecided, since the lowest states are too close to rank with confidence."]}, "run_times": {"this_property": ["HSE06 single point with band energies (24 atoms, 16 k-points, bands at 5 k-points, spin-polarised): 2.5 min on 16 vCPUs (AMD EPYC).", "r²SCAN+U single point with independent-particle optics, 2 runs (24 atoms, 128 k-points, spin-polarised): 1.8 min (1 k-point for the optics, 71 empty bands) and 14 min (111 empty bands) on 16 vCPUs (AMD EPYC).", "Together these used 4.8 vCPU-hours."]}}